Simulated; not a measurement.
{"series": "GaSe-type In₂SSe (S–In–In–Se from the bottom) on one layer, parallel, on a common lattice", "what_changes": "the lower layer", "about": "These values are gathered from the members' own records, and the series may have further members that aren't given here. A pair of members is compared in the methods that have both. The methods disagree on it if two put it in opposite orders, each by more than any stated margin, and it's otherwise too close to tell if one is within that margin. Signs are counted likewise. A percentage is null where the mean size is within the margin. Agreement between methods doesn't show that they're right.", "quantities": [{"quantity": "the size of the change in the potential's step between the two hollow stackings, in mV", "methods_and_checks": ["Plane-wave PAW DFT in VASP, for free-standing layers with static nuclei, each in its method's own structure. Any values in HSE06 or the RPA are instead single points on the r²SCAN+rVV10 structures. Each layer's type of structure is assumed, and it may never have been made in that form. r²SCAN+rVV10's steps are 10% off measured ones in bilayers and 20% in thicker stacks, for BN and dichalcogenides. It puts MoS₂'s above those of WS₂, MoSe₂ and WSe₂, where the one study of all four puts it lowest. Barriers, binding energies and gaps weren't checked against measurements, and the one wall's width that was is 51% too large. "], "members": [{"member": "GaSe-type In₂SSe (Se–In–In–S from the bottom)", "r²SCAN+rVV10": 68.5, "LDA": 56.8, "HSE06-D3(BJ)": 74.1}, {"member": "GaSe-type In₂SSe (S–In–In–Se from the bottom)", "r²SCAN+rVV10": 22.1, "LDA": 0.8, "HSE06-D3(BJ)": 26.1}, {"member": "InSe", "r²SCAN+rVV10": 34.9, "LDA": 16.7, "HSE06-D3(BJ)": 39.6}], "agreement": {"margin": 1.0, "all methods": {"on_each_member's_sign": {"agree": 2, "disagree": 0, "too_close_to_tell": 1}, "on_each_pair's_order": {"agree": 3, "disagree": 0}}, "LDA against r²SCAN+rVV10": {"on_each_member's_sign": {"agree": 2, "disagree": 0, "too_close_to_tell": 1}, "on_each_pair's_order": {"agree": 3, "disagree": 0}, "mean_difference": -17.1, "mean_absolute_difference_as_percent_of_the_mean_size": 40.8, "mean_absolute_difference_in_changes_between_members_as_percent_of_their_mean_size": 20.7}, "HSE06-D3(BJ) against r²SCAN+rVV10": {"on_each_member's_sign": {"agree": 3, "disagree": 0}, "on_each_pair's_order": {"agree": 3, "disagree": 0}, "mean_difference": 4.77, "mean_absolute_difference_as_percent_of_the_mean_size": 11.4, "mean_absolute_difference_in_changes_between_members_as_percent_of_their_mean_size": 3.4}}}, {"quantity": "the barrier to sliding out of the lower hollow, in meV per cell"}, {"quantity": "the binding energy, in meV/Å²"}, {"quantity": "the spacing in the lower hollow, in Å", "methods_and_checks": ["Plane-wave PAW DFT in VASP, for free-standing layers with static nuclei, each in its method's own structure. Any values in HSE06 or the RPA are instead single points on the r²SCAN+rVV10 structures. Each layer's type of structure is assumed, and it may never have been made in that form. r²SCAN+rVV10's steps are 10% off measured ones in bilayers and 20% in thicker stacks, for BN and dichalcogenides. It puts MoS₂'s above those of WS₂, MoSe₂ and WSe₂, where the one study of all four puts it lowest. Barriers, binding energies and gaps weren't checked against measurements, and the one wall's width that was is 51% too large. "], "members": [{"member": "GaSe-type In₂SSe (Se–In–In–S from the bottom)", "r²SCAN+rVV10": 2.974, "LDA": 2.748}, {"member": "GaSe-type In₂SSe (S–In–In–Se from the bottom)", "r²SCAN+rVV10": 3.068, "LDA": 2.831}, {"member": "InSe", "r²SCAN+rVV10": 3.052, "LDA": 2.805}], "agreement": {"margin": 0.005, "all methods": {"on_each_member's_sign": {"agree": 3, "disagree": 0}, "on_each_pair's_order": {"agree": 3, "disagree": 0}}, "LDA against r²SCAN+rVV10": {"on_each_member's_sign": {"agree": 3, "disagree": 0}, "on_each_pair's_order": {"agree": 3, "disagree": 0}, "mean_difference": -0.237, "mean_absolute_difference_as_percent_of_the_mean_size": 7.8, "mean_absolute_difference_in_changes_between_members_as_percent_of_their_mean_size": 22.3}}}, {"quantity": "the gap in the hollow that is lower in r²SCAN+rVV10, in eV", "methods_and_checks": ["Plane-wave PAW DFT in VASP, for free-standing layers with static nuclei, each in its method's own structure. Any values in HSE06 or the RPA are instead single points on the r²SCAN+rVV10 structures. Each layer's type of structure is assumed, and it may never have been made in that form. r²SCAN+rVV10's steps are 10% off measured ones in bilayers and 20% in thicker stacks, for BN and dichalcogenides. It puts MoS₂'s above those of WS₂, MoSe₂ and WSe₂, where the one study of all four puts it lowest. Barriers, binding energies and gaps weren't checked against measurements, and the one wall's width that was is 51% too large. "], "members": [{"member": "GaSe-type In₂SSe (Se–In–In–S from the bottom)", "r²SCAN+rVV10": 1.69, "LDA": 1.259, "HSE06": 2.092}, {"member": "GaSe-type In₂SSe (S–In–In–Se from the bottom)", "r²SCAN+rVV10": 1.645, "LDA": 1.191, "HSE06": 2.035}, {"member": "InSe", "r²SCAN+rVV10": 1.539, "LDA": 1.109, "HSE06": 1.909}], "agreement": {"margin": 0.02, "all methods": {"on_each_member's_sign": {"agree": 3, "disagree": 0}, "on_each_pair's_order": {"agree": 3, "disagree": 0}}, "LDA against r²SCAN+rVV10": {"on_each_member's_sign": {"agree": 3, "disagree": 0}, "on_each_pair's_order": {"agree": 3, "disagree": 0}, "mean_difference": -0.438, "mean_absolute_difference_as_percent_of_the_mean_size": 27.0, "mean_absolute_difference_in_changes_between_members_as_percent_of_their_mean_size": 15.9}, "HSE06 against r²SCAN+rVV10": {"on_each_member's_sign": {"agree": 3, "disagree": 0}, "on_each_pair's_order": {"agree": 3, "disagree": 0}, "mean_difference": 0.387, "mean_absolute_difference_as_percent_of_the_mean_size": 23.8, "mean_absolute_difference_in_changes_between_members_as_percent_of_their_mean_size": 21.2}}}]}